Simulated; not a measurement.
{"formula": "WSe6ICl6", "space_group": "P-1", "property": "electronic permittivity and Born charges", "method": {"name": "HSE06 perturbation theory, with the ions held, on the structure from r²SCAN+U+rVV10 (U = 3 eV on W), in its magnetic order", "program": "dft", "known_error": "In our tests of HSE06 on 15 magnetic insulators, beside four in which it gave no value or didn't finish, the electronic permittivity was typically 6% from the measured one, and no crystal's mean error was much over 10%, except in two compounds of Eu, whose values were 20 and 51% too high, but no tested crystal was made of layers or chains or had a moment on a 4d or 5d metal."}, "notes": ["The indices and the reflectance, at normal incidence, hold well below the gap and above the vibrations, and the polarisability is by Clausius and Mossotti's relation. A single permittivity is a mean over directions, and the single index and the reflectance follow from the mean electronic permittivity. The principal indices are listed lowest first, and the birefringence is their spread.", "Tensors have x along a and y in the plane of a and b, and a Born tensor is that of the atom at its site's listed position, with a row for each direction of the field. An element's sites are numbered in the structure's order.", "The structure's stability wasn't tested in HSE06.", "The values leave out spin–orbit coupling.", "The remaining notes are on the crystal's structure and ground state.", "The magnetic orders were compared without spin–orbit coupling, which is strong on W, and can change which is lowest.", "r²SCAN+U+rVV10 can choose the wrong magnetic order, or give one to a crystal that really has none.", "A U can give moments to a compound with one d electron that really has none, as it does the metal SrVO₃, and VO₂, whose ions really pair."], "caution": "Some of these results are doubtful; see the notes after them.", "structure": {"cell": {"a": 6.666, "b": 7.407, "c": 8.014, "alpha": 92.51, "beta": 98.06, "gamma": 95.83}, "sites": [["W", "1a", 0, 0, 0], ["Se", "2i", 0.3533, 0.7215, 0.6235], ["Se", "2i", 0.4366, 0.4822, 0.2274], ["Se", "2i", 0.4762, 0.2449, 0.62], ["I", "1g", 0, 0.5, 0.5], ["Cl", "2i", 0.0841, 0.0131, 0.2939], ["Cl", "2i", 0.1244, 0.7181, 0.983], ["Cl", "2i", 0.3237, 0.1439, 0.9735]], "relaxed_in": "r²SCAN+U+rVV10 (U = 3 eV on W)", "starting_structure": "a calculated one from the Materials Project"}, "values": {"electronic_permittivity": 5.55, "refractive_index": 2.36, "principal_refractive_indices": [2.194, 2.25, 2.605], "birefringence": 0.412, "reflectance_below_the_gap": 0.163, "electronic_polarisability_Å3_per_formula_unit": 56.0, "electronic_permittivity_tensor": [[6.7, 0.36, 0.14], [0.36, 4.96, 0.15], [0.14, 0.15, 5.01]], "born_charges_e": [{"site": "W", "mean": 6.09, "tensor": [[6.35, -0.69, 0.11], [0.27, 6.68, 0.14], [0.01, 0.22, 5.23]]}, {"site": "Se1", "mean": -0.38, "tensor": [[-1.48, -1.03, -0.63], [-0.44, -0.09, 0], [-0.21, -0.09, 0.43]]}, {"site": "Se2", "mean": 0.54, "tensor": [[0.3, -0.69, 0.6], [-0.17, 0.85, 0.4], [0.28, 0.11, 0.49]]}, {"site": "Se3", "mean": 0.25, "tensor": [[0.24, 0.29, -0.95], [0.22, 0, -0.53], [-0.38, -0.12, 0.52]]}, {"site": "I", "mean": 1.48, "tensor": [[3.82, 2.78, 1.72], [0.84, 0.57, 0.47], [0.47, 0.42, 0.03]]}, {"site": "Cl1", "mean": -1.26, "tensor": [[-0.6, 0.11, -0.34], [0.05, -0.64, -0.01], [-0.17, -0.06, -2.52]]}, {"site": "Cl2", "mean": -1.43, "tensor": [[-1.24, 1.25, 0.16], [0.95, -2.36, -0.18], [0.1, -0.05, -0.69]]}, {"site": "Cl3", "mean": -1.51, "tensor": [[-2.3, -0.97, 0.24], [-1.16, -1.38, 0.03], [0.14, -0.11, -0.86]]}]}, "ground_state": {"method": "r²SCAN+U+rVV10", "program": "dft", "energy_above_hull_meV_per_atom": 0, "magnetic_order": "ferromagnetic", "kind_of_order_is_decided_in_this_method": false}, "notes_on_the_results": {"notes": ["Where the gap without exact exchange is narrow or closed, as it is here, HSE06's electronic permittivity can be far off.", "The remaining notes are on the crystal's structure and ground state.", "The magnetic order is undecided, since the lowest states are too close to rank with confidence.", "The gap depends on the order: in r²SCAN+U+rVV10 and on the same k-points, another state, with opposed spins and no net moment, has a gap that is 0.17 eV wider.", "The gap in r²SCAN+U+rVV10 may be too narrow, but a U on Mo or W can also open a gap in a crystal that is really a metal."]}, "run_times": {"this_property": ["HSE06 single point (14 atoms, 24 k-points, spin-polarised): 12 min on 16 vCPUs (AMD EPYC).", "HSE06 DFPT permittivity and Born charges with their ground state (14 atoms, 24 k-points, further k-points of its own for the field's response, spin-polarised): 25 min on 32 vCPUs (AMD EPYC).", "Together these used 16 vCPU-hours."]}}